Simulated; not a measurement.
{"material": "CuAu(101) on TaN-ended TaN(0001) (ε-TaN structure)", "family": "metal films on conducting carbides and nitrides", "design": {"metal": "CuAu(101)", "substrate": "epsilon-TaN(0001):TaN"}, "interface": "CuAu(101) on TaN-ended TaN(0001) (ε-TaN structure)", "metal_structure": "L1₀", "model": "A clean film on a clean face, at 0 K. It is strained to a common cell with at least six of its atoms to a layer, and never to a smaller one or a multiple of that, even where the two lattices match, so it usually meets the face at many different sites. The work of adhesion is the work to part them, or twice the metal's surface energy if that is less. The contact angle follows from it by the Young–Dupré equation.", "method": "r²SCAN+rVV10 with PAW at 450 eV, in the DFT code. The learned potential PET-MAD searched for the face's reconstruction and the film's placing, and DFT relaxed the lowest that it found, with the ceramic's lower half held and the film's outer layers rigid. There is no dipole correction. Each material's crystal and surface energy, and an insulator's band edges, were calculated once beforehand, and aren't among this design's timed runs.", "check_against_measurements": {"summary": "The work of adhesion was compared with published wetting, mostly read at second hand (Samsonov 1980, Xiao 1996, Nicholas 1998, Frage 2002, and others). Nearly all is of liquid drops, whose works were divided by 0.78, the median ratio of the liquids' measured tensions to the calculated surface energies. Only six pairs on these crystals were scored, too few for a verdict. Changes between Ag, Cu, Co and Ni on TiN were 0.89 J/m² off, against 1.68 for predicting none. The one change of substrate was 2.7 J/m² off, against a single doubtful angle for Co on ZrN, so the least change is supported only for a change of metal. On TiN and TiC, Ag, Cu, Co and Sn came out 0.5 to 1.2 J/m² too high. Pairs that reacted in the laboratory or were disputed were left out, though some are allowed here, such as Co on TiC. The angle was not scored, and the height is unchecked. Those six are all on the rock salt structure. Two that were found later, Cu on Mo₂C and Ag on Ti₂SnC, were missed by 0.1 and 0.2 J/m². The second was calculated to wet fully, so its value is just twice silver's surface energy. The other structures are unchecked, as are films of Sb, Bi and compounds.", "properties": {"work of adhesion": {"bar": "missed, with an error in a change of 1.30 J/m² where at most 0.45 was allowed, on 4 independent changes where 8 were needed", "least_change_taken_as_resolved": "1.5 J/m²"}}}, "warnings": ["This face's ending names its highest atoms, or an ionic crystal's highest cation, which needn't make up its whole outer plane.", "The film is perfectly ordered, and none of its elements is let gather at a face. Its contact angle is only formal."], "work_of_adhesion_J_per_m2": 1.93, "work_to_part_J_per_m2": 1.93, "work_to_part_before_sides_relax_J_per_m2": 2.47, "work_to_part_by_PET_MAD_J_per_m2": 1.35, "given_back_as_sides_relax_J_per_m2": {"film": 0.38, "ceramic": 0.16}, "contact_angle_degrees": 68, "metal_surface_energy_J_per_m2": 1.41, "ceramic_surface_energy_mean_of_both_faces_J_per_m2": 3.96, "first_layer_above_highest_ceramic_atom_angstrom": 2.18, "first_layer_to_nearest_ceramic_atom": {"Au–Ta": {"least_angstrom": 2.69, "mean_angstrom": 2.94, "film_atoms": 7, "film_atoms_near_the_least": 4, "near_means_within_angstrom": 0.35}, "Au–N": {"least_angstrom": 2.34, "mean_angstrom": 2.71, "film_atoms": 7, "film_atoms_near_the_least": 4, "near_means_within_angstrom": 0.35}, "Cu–Ta": {"least_angstrom": 2.85, "mean_angstrom": 3.05, "film_atoms": 7, "film_atoms_near_the_least": 6, "near_means_within_angstrom": 0.35}, "Cu–N": {"least_angstrom": 1.96, "mean_angstrom": 2.0, "film_atoms": 7, "film_atoms_near_the_least": 7, "near_means_within_angstrom": 0.35}}, "in_the_top_angstrom_of_a_cell_of_the_bare_face": "1 Ta and 3 N", "area_angstrom2": 93.3, "film_principal_strains": [0.0655, -0.0311], "angle_as_laid_between_film_shortest_in_plane_bond_and_face_shortest_repeat_degrees": 0.0, "k_mesh": [5, 2, 1], "crystals": ["TaN is indexed in P-62m, with a = 5.189 Å, c = 2.904 Å, as DFT relaxed it. It started from the Crystallography Open Database's entry 2106407, which PET-MAD relaxed first.", "CuAu is indexed in P4/mmm, with a = 2.845 Å, c = 3.533 Å, as DFT relaxed it. It started from the Crystallography Open Database's entry 9004223, which PET-MAD relaxed first."], "structure_relaxed_by_PET_MAD": {"cell_angstrom": [[5.189, 0.0, 0.0], [0.0, 17.975, 0.0], [0.0, 0.0, 27.186]], "elements": ["Ta", "Ta", "Ta", "Ta", "N", "N", "N", "N", "N", "N", "N", "N", "N", "N", "N", "N", "Ta", "Ta", "Ta", "Ta", "Ta", "Ta", "Ta", "Ta", "Ta", "Ta", "Ta", "Ta", "N", "N", "N", "N", "N", "N", "N", "N", "N", "N", "N", "N", "Ta", "Ta", "Ta", "Ta", "Ta", "Ta", "Ta", "Ta", "Ta", "Ta", "Ta", "Ta", "N", "N", "N", "N", "N", "N", "N", "N", "N", "N", "N", "N", "Ta", "Ta", "Ta", "Ta", "Ta", "Ta", "Ta", "Ta", "Cu", "Cu", "Cu", "Cu", "Cu", "Cu", "Cu", "Au", "Au", "Au", "Au", "Au", "Au", "Au", "Cu", "Cu", "Cu", "Cu", "Cu", "Cu", "Cu", "Au", "Au", "Au", "Au", "Au", "Au", "Au", "Cu", "Cu", "Cu", "Cu", "Cu", "Cu", "Cu", "Au", "Au", "Au", "Au", "Au", "Au", "Au", "Cu", "Cu", "Cu", "Cu", "Cu", "Cu", "Cu", "Au", "Au", "Au", "Au", "Au", "Au", "Au"], "positions_angstrom": [[5.223, 9.005, 12.843], [2.604, 13.461, 12.756], [5.172, -0.006, 12.767], [2.588, 4.465, 12.798], [1.986, 8.96, 12.649], [4.578, 13.468, 12.679], [1.952, 0.006, 12.675], [4.543, 4.545, 12.654], [1.674, 6.135, 12.526], [4.223, 10.645, 12.582], [1.63, 15.141, 12.593], [4.203, 1.671, 12.563], [4.277, 7.371, 12.507], [1.612, 11.751, 12.664], [4.191, 16.258, 12.683], [1.561, 2.793, 12.681], [5.209, 5.994, 11.31], [2.598, 10.489, 11.318], [5.187, 14.974, 11.336], [2.573, 1.501, 11.335], [2.615, 7.484, 11.312], [5.186, 11.982, 11.326], [2.586, 16.477, 11.336], [5.167, 3.001, 11.332], [0.008, 8.993, 9.744], [2.596, 13.48, 9.768], [-0.006, -0.0, 9.765], [2.596, 4.483, 9.758], [2.022, 8.988, 9.821], [4.614, 13.484, 9.819], [2.012, 0.003, 9.823], [4.612, 4.5, 9.818], [1.597, 6.234, 9.799], [4.183, 10.73, 9.81], [1.585, 15.227, 9.814], [4.172, 1.748, 9.81], [4.189, 7.248, 9.8], [1.582, 11.734, 9.816], [4.174, 16.228, 9.824], [1.571, 2.747, 9.824], [0.0, 5.992, 8.369], [2.594, 10.486, 8.369], [0.0, 14.979, 8.369], [2.594, 1.498, 8.369], [2.594, 7.49, 8.369], [0.0, 11.984, 8.369], [2.594, 16.477, 8.369], [0.0, 2.996, 8.369], [5.189, 8.988, 6.877], [2.594, 13.482, 6.877], [5.189, 0.001, 6.877], [2.594, 4.494, 6.877], [2.028, 8.988, 6.921], [4.623, 13.482, 6.921], [2.028, 0.001, 6.921], [4.623, 4.495, 6.921], [1.58, 6.251, 6.923], [4.174, 10.745, 6.923], [1.58, 15.239, 6.923], [4.174, 1.757, 6.923], [4.174, 7.231, 6.92], [1.58, 11.725, 6.92], [4.174, 16.219, 6.92], [1.58, 2.737, 6.92], [0.0, 5.993, 5.5], [2.595, 10.487, 5.5], [0.0, 14.981, 5.5], [2.595, 1.499, 5.5], [2.592, 7.49, 5.5], [5.187, 11.984, 5.5], [2.592, 16.478, 5.5], [5.187, 2.997, 5.5], [4.758, 5.03, 14.599], [6.204, 20.685, 14.638], [7.531, 8.747, 14.569], [5.186, 13.398, 14.622], [6.67, 11.208, 14.593], [3.886, 15.893, 14.658], [7.557, 18.234, 14.649], [5.103, 7.819, 15.293], [7.248, 5.521, 15.283], [4.13, 10.684, 15.147], [6.466, 15.78, 15.17], [7.887, 13.345, 15.408], [4.965, 18.324, 15.385], [3.548, 20.739, 15.21], [6.28, 6.787, 17.358], [7.909, 22.094, 17.346], [4.87, 9.392, 17.351], [7.152, 14.582, 17.462], [8.609, 11.844, 17.389], [5.721, 16.981, 17.411], [4.228, 19.66, 17.463], [3.654, 6.661, 17.304], [5.312, 22.151, 17.104], [7.444, 9.29, 17.1], [4.563, 14.456, 17.15], [5.992, 11.883, 17.115], [8.284, 17.023, 17.119], [6.807, 19.564, 17.141], [4.093, 5.237, 19.47], [5.575, 20.644, 19.47], [7.799, 7.805, 19.47], [4.834, 12.941, 19.47], [6.316, 10.373, 19.47], [8.54, 15.509, 19.47], [7.058, 18.076, 19.47], [5.204, 7.805, 19.47], [6.687, 5.237, 19.47], [3.722, 10.373, 19.47], [5.946, 15.509, 19.47], [7.428, 12.941, 19.47], [4.463, 18.076, 19.47], [8.17, 20.644, 19.47], [5.551, 6.247, 21.686], [7.033, 21.655, 21.686], [4.068, 8.815, 21.686], [6.292, 13.951, 21.686], [7.775, 11.383, 21.686], [4.81, 16.519, 21.686], [8.516, 19.087, 21.686], [8.145, 6.247, 21.686], [4.439, 21.655, 21.686], [6.663, 8.815, 21.686], [3.698, 13.951, 21.686], [5.18, 11.383, 21.686], [7.404, 16.519, 21.686], [5.921, 19.087, 21.686]]}, "structure_relaxed_by_DFT": {"cell_angstrom": [[5.189, 0.0, 0.0], [0.0, 17.975, 0.0], [0.0, 0.0, 27.186]], "elements": ["Ta", "Ta", "Ta", "Ta", "N", "N", "N", "N", "N", "N", "N", "N", "N", "N", "N", "N", "Ta", "Ta", "Ta", "Ta", "Ta", "Ta", "Ta", "Ta", "Ta", "Ta", "Ta", "Ta", "N", "N", "N", "N", "N", "N", "N", "N", "N", "N", "N", "N", "Ta", "Ta", "Ta", "Ta", "Ta", "Ta", "Ta", "Ta", "Ta", "Ta", "Ta", "Ta", "N", "N", "N", "N", "N", "N", "N", "N", "N", "N", "N", "N", "Ta", "Ta", "Ta", "Ta", "Ta", "Ta", "Ta", "Ta", "Cu", "Cu", "Cu", "Cu", "Cu", "Cu", "Cu", "Au", "Au", "Au", "Au", "Au", "Au", "Au", "Cu", "Cu", "Cu", "Cu", "Cu", "Cu", "Cu", "Au", "Au", "Au", "Au", "Au", "Au", "Au", "Cu", "Cu", "Cu", "Cu", "Cu", "Cu", "Cu", "Au", "Au", "Au", "Au", "Au", "Au", "Au", "Cu", "Cu", "Cu", "Cu", "Cu", "Cu", "Cu", "Au", "Au", "Au", "Au", "Au", "Au", "Au"], "positions_angstrom": [[5.21, 9.014, 12.606], [2.598, 13.477, 12.594], [5.177, -0.006, 12.598], [2.597, 4.454, 12.612], [1.989, 8.967, 12.615], [4.581, 13.473, 12.626], [1.967, 0.007, 12.619], [4.563, 4.523, 12.612], [1.661, 6.156, 12.585], [4.199, 10.694, 12.591], [1.607, 15.18, 12.59], [4.194, 1.688, 12.546], [4.26, 7.32, 12.574], [1.608, 11.754, 12.606], [4.188, 16.252, 12.622], [1.564, 2.775, 12.63], [5.213, 6.002, 11.337], [2.6, 10.486, 11.327], [5.186, 14.976, 11.339], [2.577, 1.5, 11.336], [2.621, 7.478, 11.344], [5.186, 11.986, 11.33], [2.586, 16.474, 11.34], [5.167, 2.995, 11.334], [0.008, 8.99, 9.755], [2.594, 13.481, 9.768], [-0.005, -0.001, 9.759], [2.598, 4.488, 9.762], [2.036, 8.982, 9.812], [4.625, 13.482, 9.807], [2.025, 0.001, 9.809], [4.626, 4.5, 9.811], [1.592, 6.246, 9.805], [4.175, 10.746, 9.803], [1.577, 15.241, 9.805], [4.168, 1.758, 9.796], [4.186, 7.235, 9.803], [1.579, 11.721, 9.806], [4.169, 16.216, 9.811], [1.57, 2.736, 9.81], [0.0, 5.992, 8.369], [2.594, 10.486, 8.369], [0.0, 14.979, 8.369], [2.594, 1.498, 8.369], [2.594, 7.49, 8.369], [0.0, 11.984, 8.369], [2.594, 16.477, 8.369], [0.0, 2.996, 8.369], [5.189, 8.988, 6.877], [2.594, 13.482, 6.877], [5.189, 0.001, 6.877], [2.594, 4.494, 6.877], [2.028, 8.988, 6.921], [4.623, 13.482, 6.921], [2.028, 0.001, 6.921], [4.623, 4.495, 6.921], [1.58, 6.251, 6.923], [4.174, 10.745, 6.923], [1.58, 15.239, 6.923], [4.174, 1.757, 6.923], [4.174, 7.231, 6.92], [1.58, 11.725, 6.92], [4.174, 16.219, 6.92], [1.58, 2.737, 6.92], [0.0, 5.993, 5.5], [2.595, 10.487, 5.5], [0.0, 14.981, 5.5], [2.595, 1.499, 5.5], [2.592, 7.49, 5.5], [5.187, 11.984, 5.5], [2.592, 16.478, 5.5], [5.187, 2.997, 5.5], [4.63, 5.066, 14.519], [6.166, 20.818, 14.558], [7.345, 8.628, 14.535], [5.127, 13.358, 14.563], [6.674, 11.162, 14.5], [3.887, 15.982, 14.585], [7.499, 18.265, 14.575], [4.771, 7.752, 15.005], [7.133, 5.784, 15.014], [4.11, 10.644, 14.93], [6.464, 15.767, 14.974], [7.82, 13.34, 15.278], [4.937, 18.392, 15.239], [3.502, 20.769, 15.058], [6.17, 6.949, 17.101], [7.848, 22.184, 17.088], [4.846, 9.373, 17.109], [7.144, 14.676, 17.284], [8.601, 11.836, 17.184], [5.724, 17.003, 17.207], [4.222, 19.749, 17.297], [3.544, 6.682, 17.158], [5.278, 22.233, 16.924], [7.418, 9.371, 16.965], [4.548, 14.483, 16.964], [5.96, 11.904, 16.953], [8.281, 17.074, 16.95], [6.793, 19.618, 16.971], [4.021, 5.257, 19.268], [5.504, 20.664, 19.268], [7.728, 7.825, 19.268], [4.762, 12.961, 19.268], [6.245, 10.393, 19.268], [8.469, 15.529, 19.268], [6.986, 18.096, 19.268], [5.133, 7.825, 19.268], [6.616, 5.257, 19.268], [3.651, 10.393, 19.268], [5.874, 15.529, 19.268], [7.357, 12.961, 19.268], [4.392, 18.097, 19.268], [8.098, 20.664, 19.268], [5.48, 6.267, 21.484], [6.962, 21.675, 21.484], [3.997, 8.835, 21.484], [6.221, 13.971, 21.484], [7.703, 11.403, 21.484], [4.738, 16.539, 21.484], [8.445, 19.107, 21.484], [8.074, 6.267, 21.484], [4.368, 21.675, 21.484], [6.591, 8.835, 21.484], [3.626, 13.971, 21.484], [5.109, 11.403, 21.484], [7.333, 16.539, 21.484], [5.85, 19.107, 21.484]]}, "run_times": ["search of a film's placings with PET-MAD (128 atoms): 153 s on 16 vCPUs (AMD EPYC).", "r²SCAN+rVV10 relaxation of a slab, 5 runs (56 to 128 atoms): 111 to 950 s each on 16 vCPUs (AMD EPYC, Intel Xeon)."]}